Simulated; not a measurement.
{"formula": "Nb13Au3", "space_group": "Amm2", "property": "orbital make-up of the electronic states", "method": {"name": "r²SCAN, with Löwdin's projections of the states", "program": "our DFT code", "known_error": "In our tests on 61 crystals, our DFT code and VASP agreed within 0.05 eV on a centre and 1 point on a share nine times in ten, but another choice of orbitals often changes a share by 10 to 60% of itself, and typically moves a centre by 0.1 eV, or by 0.3 for an early metal's d and 0.7 for a metal's p."}, "notes": ["Our DFT code projects the states on free atoms' orbitals, made orthogonal by Löwdin's method, and our own script averages over energy, so counts and shares are approximate.", "A shell's centre is the mean energy of the middle 80% of its filled states, over all its element's atoms, and its marks are the means around their 10% and 90% points. Its count includes its share of the bonds, so a formally empty shell has one too.", "Energies are from the Fermi level, and states are counted down to −12 eV, or −17 for Nb 4d. A shell may have gaps between its marks, so its centre is a mean and needn't be a level. Weight in a distant band can pull a mark far out, and the centre too.", "Densities of states are of both spins, and are converged to about 5%, except beside narrow peaks and in dips. Those at the Fermi level are averaged over about 0.1 eV, so beside a steep edge they take in its tail.", "The rest of the states lies in shells that aren't named, such as most elements' outer s, or in no orbital, as between the atoms. Most metals' empty p shells aren't projected on, so their neighbours' counts and shares take in part of that weight.", "These states are calculated without spin–orbit coupling, which would split Au 5d."], "structure": {"cell": {"a": 6.708, "b": 9.273, "c": 9.191}, "sites": [["Nb", "2a", 0, 0, 0], ["Nb", "2a", 0, 0, 0.4986], ["Nb", "2b", 0.5, 0, 0.015], ["Nb", "4c", 0.2486, 0, 0.2523], ["Nb", "4d", 0, 0.2393, 0.2499], ["Nb", "4e", 0.5, 0.2482, 0.7493], ["Nb", "8f", 0.2466, 0.2474, 0.0047], ["Au", "2b", 0.5, 0, 0.4964], ["Au", "4c", 0.2442, 0, 0.7563]], "relaxed_in": "r²SCAN", "starting_structure": "a calculated one from the Alexandria database"}, "values": {"filled_shells": {"Nb 4d": {"electrons_per_atom": 4.3, "centre_eV": -1.91, "lower_mark_eV": -4.2, "upper_mark_eV": -0.5}, "Au 5d": {"electrons_per_atom": 9.5, "centre_eV": -5.42, "lower_mark_eV": -6.1, "upper_mark_eV": -3.6}}, "states_at_the_fermi_level_per_eV_per_atom": 0.74, "mean_states_per_eV_per_atom_in_ranges_from_the_fermi_level": {"−1.5 to 0 eV": 1.08, "−0.3 to 0 eV": 0.84, "0 to 0.3 eV": 0.78, "0 to 1.5 eV": 0.76}, "shares_at_the_fermi_level_percent": {"Nb 4d": 82, "Au 5d": 4, "the rest": 15}, "states_at_the_fermi_level_per_eV_per_atom_of_its_element": {"Nb 4d": 0.75, "Au 5d": 0.14}}, "ground_state": {"method": "r²SCAN", "program": "our DFT code", "energy_above_hull_meV_per_atom": 37, "magnetic_order": "none"}, "notes_on_the_results": {"notes": ["Within 1.5 eV of the Fermi level the density of states, per eV and atom and averaged over about 0.1 eV, is highest (1.35) at the lower end of that range. Within 1.5 eV of the Fermi level it is lowest (0.66) at +1.40 eV.", "The remaining notes are on the crystal's structure and ground state.", "The crystal lies 37 meV per atom above another structure of this formula, one built by analogy with a form of Nb₁₂IrAu₃, in space group Pmmm."]}, "run_times": {"this_property": ["Our DFT code, r²SCAN single point with density of states (16 atoms, 6×6×6 k-mesh, 10×10×10 k-mesh for the density of states): 94 s on 16 vCPUs (AMD EPYC)."]}}